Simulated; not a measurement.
{"formula": "LaSiBr", "space_group": "P-3m1", "property": "band gap", "method": {"name": "HSE06, without phonons or spin–orbit coupling", "program": "dft", "known_error": "In our tests HSE06 closed several narrow gaps, of up to 0.3 eV, and an optical one of 0.75 eV. A zero can also be false where the real crystal has a lower symmetry."}, "notes": ["The calculation keeps the crystal's symmetry, so it could miss a gap that needs orbitals or charges to order, or atoms to pair."], "caution": "The crystal's structure or ground state is in some doubt; see the notes after the results.", "structure": {"cell": {"a": 4.153, "c": 11.05}, "sites": [["La", "2c", 0, 0, 0.1877], ["Si", "2d", "1/3", "2/3", 0.0065], ["Br", "2d", "1/3", "2/3", 0.638]], "relaxed_in": "r²SCAN+rVV10", "starting_structure": "a calculated one, made by putting other elements into a structure from the Materials Project or the Crystallography Open Database and relaxing it with the learned potential PET-OMat"}, "values": {"band_gap_eV": 0.0}, "ground_state": {"method": "r²SCAN+rVV10", "program": "dft", "energy_above_hull_meV_per_atom": 0, "band_gap_eV": 0.0, "magnetic_order": "none"}, "notes_on_the_results": {"notes": ["The remaining notes are on the crystal's structure and ground state.", "The crystal's relaxation moved far from the starting structure."]}, "run_times": {"this_property": ["HSE06 single point with band energies (6 atoms, 144 k-points, bands at 5 k-points): 59 s on 16 vCPUs (AMD EPYC)."]}}